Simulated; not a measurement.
{"formula": "K2Sc2Bi2S", "space_group": "I4/mmm", "property": "optical response and colour of a metal", "method": {"name": "r²SCAN+rVV10", "program": "dft", "known_error": "In our tests on 21 metals, its reflectance near 633 nm missed the measured one by 4 percentage points in the median, but by 19 to 28 in copper, TiN and AuAl₂, and in an earlier test by 38 in VN."}, "notes": ["The spectrum is that of independent particles, without local fields or spin–orbit coupling. The free electrons' damping isn't calculated, but taken as 0.1 eV. The transitions between bands are smeared by 0.1 eV, and their lifetimes, which would smooth peaks and dips, are left out.", "A reflectance is a flat surface's at normal incidence, and the colour is that of its mirror reflection in daylight. They and ε are means over polarisations. The film is free-standing and has that mean ε, and the sunlight is AM1.5G. The sphere is far smaller than the wavelength, and a value for a range is a mean over photon energy. The dip is the lowest clear local minimum from 390 to 750 nm, and its place is only rough."], "caution": "Some of these results are doubtful; see the notes after them.", "values": {"unscreened_plasma_energy_of_free_electrons_eV": null, "polarisation_of_plasmon_and_onset": "none, as they are those of the mean ε", "lowest_plasmon_eV": null, "interband_onset_eV": null, "reflectance_percent": {"450 nm": 41, "550 nm": 38, "633 nm": 34, "650 nm": 34}, "permittivity_at_633_nm": {"ε1": 8.6, "ε2": 8.5}, "dip_in_reflectance": {"wavelength_nm": 710, "reflectance_percent": 33}, "interband_ε2": {"0.5 eV": 3.7, "0.75 eV": 3.8, "1 eV": 5.1, "1.25 eV": 7.1, "1.5 eV": 9.6, "2 eV": 8.5, "3 eV": 8.2, "5 eV": 4.5}, "colour_CIELAB": {"L*": 68, "a*": -4, "b*": -4, "C*": 5}, "sunlight_absorbed_by_an_opaque_piece_percent": 65, "daylight_through_a_10_nm_film_percent": 38, "width_of_hyperbolic_range_eV": 0.0, "absorption_of_a_small_sphere_in_water_um2_per_um3": {"400 to 700 nm": 14, "700 to 1350 nm": 4.2}, "mean_interband_ε2_from_800_to_2500_nm": 5.9}, "structure": {"cell": {"a": 4.932, "c": 17.803}, "sites": [["K", "4e", 0, 0, 0.1794], ["Sc", "4c", 0, 0.5, 0], ["Bi", "4e", 0, 0, 0.3883], ["S", "2a", 0, 0, 0]], "relaxed_in": "r²SCAN+rVV10", "starting_structure": "a calculated one from the Alexandria database"}, "ground_state": {"method": "r²SCAN+rVV10", "program": "dft", "energy_above_hull_meV_per_atom": 0, "magnetic_order": "none"}, "notes_on_the_results": {"notes": ["In this method it is a semimetal, whose few free carriers depend on how the Fermi level is smeared. Their plasma energy comes out about 1.4 eV (1.5 across c and 1.3 along c), which is too rough to count as a value, and the plasmon gets none either.", "Up to 8 eV, the mean ε₂ of the transitions between bands has 5 peaks, of which the lowest in energy and the most prominent are 9.7 at 1.5 eV, 12 at 2.5 eV, 11 at 3.6 eV and 6.1 at 5.4 eV. It is already over 1 at 0.3 eV, the lowest energy that is looked at, so no onset is given.", "At 633 nm, depending on the polarisation, it reflects 37% across c and 28% along c, a contrast of 8 points by the unrounded values.", "Between 0.5 and 5 eV, a small sphere of it in water absorbs with its most prominent peak at 4.52 eV, where its cross-section for each volume is 70 μm² per μm³ and ε is −2.4 + 5.9i for the polarisation that absorbs most. The sphere's plasmon needs ε₁ near −3.5 and a small ε₂.", "From 4.45 eV to 5.41 eV, ε₁ is negative for one polarisation and positive for another, and that is the widest of several such stretches. But to count as hyperbolic it has to be larger in size than ε₂ in both, and no such range is 0.05 eV wide. Within that stretch it comes nearest at 4.68 eV, where ε is 1.0 + 3.2i across c and −1.7 + 5.3i along c.", "The remaining notes are on the crystal's structure and ground state.", "Spin–orbit coupling takes the ground state's density of states at the Fermi level from 0.18 to 0.08 per eV per atom."]}, "run_times": {"this_property": ["r²SCAN+rVV10 single point with independent-particle optics (7 atoms, 392 k-points, 196-point k-mesh for the optics, 108 bands, k·p interpolation between the k-points): 63 s on 4 vCPUs (AMD EPYC)."]}}